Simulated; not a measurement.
{"property": "adsorption energy", "adsorbate": "HCl", "adsorbate_name": "hydrogen chloride", "adsorbate_formula": "HCl", "surface": "bare Cu(111)", "series": ["Adsorption of the hydrides of Si, P, S and Cl on bare Cu(111), changing the element", "Adsorption of the hydrogen halides on bare Cu(111), changing the halogen", "Adsorption of chlorinating gases on bare Cu(111), changing the gas", "Adsorption of HCl on the close-packed faces of bare metals, changing the metal", "Adsorption of HCl on bare Cu, changing the face", "Adsorption of HCl on the metals, nitrides and oxides that meet in selective deposition, changing the surface"], "definition": "The energy of the slab with one adsorbate, less those of the relaxed clean slab and the free adsorbate, so that a negative one means binding. It has no zero-point, thermal or spin–orbit term.", "method": "Plane-wave PAW DFT, with a dipole correction and Gaussian smearing of 0.2 eV, extrapolated to none. r²SCAN+rVV10 relaxed the slabs at a cutoff of 570 eV with a shifted 2×2 mesh, and their energies are single points with a shifted 4×4 mesh. rev-vdW-DF2 and vdW-DF2 each relaxed the lowest structure and its references again, with no search of its own (so a looser form may be lower in it) and with the slab scaled to its own lattice, at 510 eV (570 for vdW-DF2). The free adsorbate is in a box, at Γ with 0.01 eV of smearing. The DFT code's cutoffs are the middle of a smooth edge, and its single points have its search for lower electronic states. The slab's runs have no spin.", "slab": "The slab was cut from the bulk crystal, with 4 atomic layers. The lowest 2 are held at the bulk's places. Its cell has 64 Cu, and one adsorbate on one side, which is 1.14 per nm².", "search": "The learned potential PET-MAD with D3 and another learned potential proposed poses from 208 starts and 36 further moves. DFT took a few steps in 10 trials, and went on to relax 4. The search was for the whole molecule, and didn't look for its reactions, whose products may lie much lower. Starts were put in contact, so a barrier may lie between the gas and a structure here.", "known_errors": "Against 16 measured energies of NH₃ and small organic molecules on Cu, Ag, Au and Pt, r²SCAN+rVV10 failed our check. It missed them by 0.22 eV on average (31% of their mean), always binding too strongly, and changes between like cases by 0.22 eV (42%). The other methods' errors in the energies were 11% in rev-vdW-DF2, 34% in vdW-DF2 and 55% in RPBE (4 cases). None of those adsorbates had Cl. Against the RPA on its own structures, on Cu, Ru, Mo and TiN, r²SCAN+rVV10 bound molecules more strongly by 0.42 eV on average (44%, in 38 cases), and atoms and radicals by 0.45 eV (12%, in 17). rev-vdW-DF2 did so by 21% and 13%. In 70 random cases, two searches that were at least as thorough as this one differed by over 0.05 eV in five (by up to 1.2 eV, or about 50%), and in a sixth only one of them found a minimum with the molecule whole. So a lower structure is missed in a few per cent or more. In 25 cases, 1.3 to 2 times the area moved the energy by 0.02 eV on average (1%), and 0.19 at most. On ten metallic faces two more held layers moved CO's and O's energies by 0.06 eV on average (2%), and by 0.13 at most.", "adsorption_energy_eV": {"r²SCAN+rVV10": -0.25, "rev-vdW-DF2": -0.19, "vdW-DF2": -0.16}, "agreement": "The 3 functionals agree on the sign. They span 0.09 eV, or 36% of r²SCAN+rVV10's value.", "in_r²SCAN+rVV10": {"geometry": {"about": "A bond here is a distance within 0.4 Å of the sum of two covalent radii, or 0.3 Å with H, and a partial one within about 0.7 Å.", "binding": "Its Cl is near enough to the surface's Cu for a long or partial bond.", "bonds_to_the_surface": {"adsorbate Cl to surface Cu": {"ang": [2.87], "bond_index_ICOBI": [0.06]}}, "height_of_its_lowest_Cl_over_the_outermost_Cu_ang": 2.89, "its_most_changed_bonds_free_and_adsorbed_ang": {"Cl–H": [[1.278, 1.293]]}, "largest_move_in_the_slab_but_for_H_ang": {"Cu": 0.04}, "shortest_distance_to_its_periodic_images_ang": 9.05}, "parts_of_the_energy_eV": {"straining_the_slab": 0.01, "straining_the_adsorbate": 0.0, "joining_the_two_in_those_shapes": -0.26}, "rVV10's_term_within_the_whole_eV": -0.14, "bader_charges_e": {"net_on_the_adsorbate's_atoms": -0.01, "at_its_closest_bonds_before_and_after": {"adsorbate Cl": [-0.29, -0.31], "surface Cu": [-0.03, 0.05]}}, "dipole_of_the_free_adsorbate_debye": 1.12, "work_function_clean_and_covered_eV": [4.93, 4.8], "d_band_centre_of_the_clean_site_from_the_fermi_level_eV": {"Cu": -2.6}, "vibrations": {"about": "Harmonic and unscaled. The slab is fixed. Modes against the surface are rough, and those under 100 cm⁻¹ aren't listed.", "free_per_cm": [2974], "adsorbed_per_cm": [2756, 157, 101], "change_of_zero_point_energy_on_adsorption_eV": 0.01}, "structure": {"about": "In Å, from the slab's nearest atom, with z along the outward normal.", "cell_ang": [[10.07, 0.0, 0.0], [-5.035, 8.721, 0.0], [0.0, 0.0, 23.0]], "adsorbate": ["Cl -1.28 -1.85 2.91", "H -1.26 -0.64 2.44"], "nearest_atoms_of_the_slab": ["Cu 0.00 0.00 0.00", "Cu -2.52 0.00 0.00", "Cu -1.26 -2.19 0.06", "Cu -1.26 2.17 0.02", "Cu 1.27 -2.19 0.01", "Cu -3.79 -2.19 0.01", "Cu -2.52 -4.38 0.01", "Cu 0.00 -4.38 0.01", "Cu 1.26 2.17 0.02", "Cu -3.78 2.17 0.02"]}}, "as_the_other_functionals_relaxed_it": {"rev-vdW-DF2": {"lattice_longer_by_percent": 1.3, "binding": "No atom of it is within bonding distance of the surface, and it has no ordinary hydrogen bond.", "distance_from_its_H_to_Cu_ang": 2.54}, "vdW-DF2": {"lattice_longer_by_percent": 5.4, "binding": "No atom of it is within bonding distance of the surface, and it has no ordinary hydrogen bond.", "distance_from_its_H_to_Cu_ang": 2.77}}, "orbital_levels_from_the_vacuum_eV": {"about": "An empty level within 1.2 eV of the vacuum is left out.", "r²SCAN+rVV10": {"free_adsorbate": {"highest_filled": -8.34}}}, "runs_below": "They are those on the slab with its adsorbate, and any that ran out of memory. The references' had like inputs, and are left out with their warnings. The first steps were stopped after six on purpose, which the DFT code can call a failure.", "run_times": ["relaxations with a learned potential, and not DFT, 2 runs (66 atoms): 1 to 12 s each on one shared H100.", "anneals by molecular dynamics, and relaxations with a learned potential, and not DFT (66 atoms): 30 s on one shared H100.", "search for poses with the learned potential PET-MAD-S 1.6.0 and D3 (66 atoms): 399 s on 16 vCPUs (AMD EPYC).", "r²SCAN+rVV10 first steps from several poses in the DFT code, 3 runs (66 atoms): 267 to 396 s each on 8 vCPUs (AMD EPYC).", "r²SCAN+rVV10 relaxation, 4 runs (66 atoms): 39 to 278 s each on 8 vCPUs (AMD EPYC).", "r²SCAN+rVV10 forces at displaced structures, for vibrations, in the DFT code (66 atoms): 391 s on 8 vCPUs (AMD EPYC).", "r²SCAN+rVV10 single point, 2 runs (66 atoms): 303 to 537 s each on 8 vCPUs (AMD EPYC).", "rev-vdW-DF2 relaxation (66 atoms): 163 s on 8 vCPUs (AMD EPYC).", "rev-vdW-DF2 single point (66 atoms): 72 s on 8 vCPUs (AMD EPYC).", "vdW-DF2 relaxation (66 atoms): 282 s on 8 vCPUs (AMD EPYC).", "vdW-DF2 single point (66 atoms): 49 s on 16 vCPUs (AMD EPYC)."]}